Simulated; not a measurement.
{"formula": "AuAsO4", "space_group": "C2/c", "property": "point defect", "of": {"defect": "Cl on O's site", "site": ["O", "8f", 0.0212, 0.2291, 0.0743]}, "method": {"name": "HSE06 supercell at one k-point, with the atoms held where r²SCAN left them after a search in PBEsol, and corrected for its size", "program": "VASP 6.6.1, with our DFT code for the band gap and the permittivities, and pydefect 0.10.1 for the correction", "known_error": "Twenty donors' levels were 0.13 eV from measured ones on average, but the eight deeper than 0.1 eV were 0.3 off and the worst 1.2."}, "notes": ["The study in r²SCAN has these doubts. A charge more negative than −1 would be unusual for this defect, and isn't counted. Its last electrons may be trapped on the host's atoms beside it. Whether a charge more negative than −1 is stable isn't known, since that turns on an energy that this method can't give. The hybrid ran only on its structures, so a level beside a charge of −2 isn't settled here either.", "Only the nearest neighbours are listed, so longer bonds may be left out.", "The remaining notes are on the crystal's structure and ground state.", "In our tests on compounds of Rh, Ir, Pd, Pt or Au with oxygen or a halogen, the gap in r²SCAN was typically 30 to 50% narrower than HSE06's, which may itself be too wide."], "caution": "Some of these results are doubtful; see the notes after them.", "structure": {"cell": {"a": 8.031, "b": 5.879, "c": 7.849, "beta": 96.33}, "sites": [["Au", "4c", 0.25, 0.25, 0], ["As", "4e", 0, 0.0658, 0.25], ["O", "8f", 0.0212, 0.2291, 0.0743], ["O", "8f", 0.1808, 0.0861, 0.7826]], "relaxed_in": "r²SCAN", "starting_structure": "a calculated one from the Materials Project"}, "values": {"host_band_gap_eV": 3.72, "stable_charges": null, "transition_levels": [{"charges": "+1/0", "above_valence_band_eV": 2.17, "below_conduction_band_eV": 1.55}]}, "ground_state": {"method": "r²SCAN", "program": "our DFT code", "energy_above_hull_meV_per_atom": 0, "magnetic_order": "none"}, "notes_on_the_results": {"notes": ["Charges from +1 to −3 were calculated, in a supercell of 48 atoms whose images lie 9.8 Å apart. There, at one mean-value k-point, away from Γ, VASP relaxed 19 defect structures with PBEsol, and then, with r²SCAN, the best at each charge that the defect held. A relaxation stops, often at its first step in the second functional, once it is predicted to gain under 4 meV more in the first or 8 meV in the second, and that gain is counted. One that runs out of steps may have up to 50 meV left. The size correction (after Kumagai and Oba) uses a static permittivity of 5.1 to 6.9 by axis. Of two sites it is on the one that is lowest at a charge of +1, by 0.23 eV in PBEsol. Its other charges were started only there, and on another site its levels may differ.", "VASP then ran HSE06 on four of the defect's structures and on the perfect cell, with the atoms held. Those are the states that were stable in r²SCAN or might become so, and the hybrid hasn't tested any other charge. The valence-band top is the perfect cell's highest level, moved by r²SCAN's step from its k-point to the true top, and the gap of 3.7 eV is HSE06's by our DFT code. These values leave out spin–orbit coupling, which widens the ground state's gap by 0.02 eV.", "At a charge of −1 it was run only without spin, between two states that have spin. So a lower state there may have been missed, and the level that skips it isn't settled.", "As the Fermi level rises through the gap, the defect's charge seems to go from +1 to 0, then −2. (+1/0) lies 2.17 eV above the valence-band top and 1.55 eV below the conduction-band bottom. (0/−2) isn't settled, and came out 3.46 eV above the valence-band top and 0.26 eV below the conduction-band bottom. It takes more than one electron at once, but there the charge −1 lies 0.08 eV higher, so near that a negative U isn't shown.", "Counting from the valence-band top, the study from r²SCAN's energies, in the same gap, has (+1/0) at 2.23 eV; (0/−1) at 3.25 eV; (−1/−2) at 3.34 eV. Not all of that study's levels are settled.", "At a charge of +1, it has 1 As at 2.29 Å and 1 Au at 2.30 Å, where O had 1 As at 1.70 Å and 1 Au at 1.99 Å, and lies 0.4 Å off the site. At a charge of 0, with one unpaired electron and 58% of the atoms' spin on one Au, it has 1 As at 2.17 Å and 1 Au at 2.52 Å, where O had 1 As at 1.70 Å and 1 Au at 1.99 Å, and lies 0.6 Å off the site. At a charge of −2, with one unpaired electron and 56% of the atoms' spin on one Au, it has 1 Au at 2.36 Å and 1 As at 2.66 Å, where O had 1 As at 1.70 Å and 1 Au at 1.99 Å, and lies 0.5 Å off the site, and one As atom has moved 0.9 Å away from the defect's site.", "At a charge of −2, HSE06 leaves a force of 1.0 eV/Å, net of any in the perfect cell, on an atom, so that state might gain up to some tenths of an eV by relaxing.", "That near the conduction-band bottom, and at so high a charge, (0/−2) may not lie in the gap at all, given the error of the correction for the cell's size.", "HSE06 often makes so wide a gap too narrow, by a few tenths of an eV or, in the widest, by over 2 eV, so levels may lie further from one edge or both than is given, and one just inside the true gap may be missed."]}, "run_times": {"this_property": ["Our DFT code, r²SCAN single point (12 atoms, 48 k-points): 9 s on 4 vCPUs (AMD EPYC).", "Our DFT code, HSE06 single point with band energies (12 atoms, 48 k-points, bands at 3 k-points): 54 s on 16 vCPUs (AMD EPYC).", "Our DFT code, r²SCAN single point with band energies (12 atoms, 108 k-points, bands at 4 k-points): 12 s on 4 vCPUs (AMD EPYC).", "Our DFT code, r²SCAN DFPT Γ-point phonons, permittivity and Born charges with their ground state (12 atoms, 96 k-points, further k-points of its own for the field's response): 31 s on 16 vCPUs (AMD EPYC).", "pydefect, finite-size charge corrections, 23 runs: 2 to 3 s each on 4 vCPUs, summing to 54 s.", "Its runs, timed or not, include those on the perfect crystal, and the semilocal search for the defect's structures."]}}